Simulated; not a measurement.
{"formula": "SrSnO2", "space_group": "Pmmn", "property": "one free layer's structure and bands, and the energy to peel it off the crystal", "method": {"name": "r²SCAN+rVV10, with HSE06 for the gap that is marked so", "program": "dft", "known_error": "In our tests its exfoliation energies lay within the wide scatter of measurements for three crystals and 35% under the one measurement for a fourth, the gaps of 11 monolayers were on average a fifth narrower than tunnelling spectra give on a substrate (which itself narrows them), and the ionisation energies of three dichalcogenides were within 0.15 eV of the usual values on a substrate, so that with the narrow gaps their affinities came out 0.4 to 0.6 eV too large, while wide-gap BN's ionisation energy was 1.5 eV too small. Those tests were all without HSE06."}, "notes": ["X lies along the layer's a, and Y along its b.", "Here k is in the reciprocal vectors of the layer's cell.", "The layer's other figures leave out spin–orbit coupling.", "The layer was relaxed with about 14 Å of vacuum between its images, keeping its symmetry, and wasn't tested for distortions or unstable vibrations. Its cell is converged to about 0.3% by its stress, with any steps made between relaxations in fixed cells.", "The space group and the ground state are the bulk crystal's, as are the sizes of the errors in the later notes, though their warnings about the method hold for the layer too.", "The remaining notes are on the crystal's structure and ground state.", "The gap in r²SCAN+rVV10 is typically 20 to 30% too narrow, by our tests."], "caution": "Some of these results are doubtful; see the notes after them.", "structure": {"free_layer": {"layer_group_in_its_standard_setting": "pmmn", "cell": {"a": 3.67, "b": 6.104, "gamma": 90.0}, "columns": ["element", "x", "y", "height_Å"], "atoms": [["Sr", 0.75, 0.25, -0.794], ["Sr", 0.25, 0.75, 0.794], ["Sn", 0.25, 0.75, -2.681], ["Sn", 0.75, 0.25, 2.681], ["O", 0.25, 0.5131, -1.332], ["O", 0.25, 0.9869, -1.332], ["O", 0.75, 0.0131, 1.332], ["O", 0.75, 0.4869, 1.332]], "relaxed_in": "r²SCAN+rVV10"}, "bulk_crystal": {"origin_choice": 2, "cell": {"a": 3.695, "b": 6.104, "c": 7.275}, "sites": [["Sr", "2a", 0.25, 0.25, 0.1135], ["Sn", "2a", 0.25, 0.25, 0.6348], ["O", "4e", 0.25, 0.0142, 0.8195]], "relaxed_in": "r²SCAN+rVV10", "starting_structure": "a calculated one from the Alexandria database"}}, "values": {"exfoliation_energy_meV_per_Å2": 26.1, "exfoliation_energy_meV_per_atom": 74, "layer_band_gap_eV": 1.17, "layer_gap_is_direct": null, "layer_least_direct_gap_eV": 1.18, "layer_least_direct_gap_at": "a point near X", "layer_band_gap_hse06_eV": 1.67, "layer_band_gap_with_spin_orbit_eV": 1.17, "layer_ionisation_energy_eV": 5.27, "layer_electron_affinity_eV": 4.1, "layer_magnetic_order": "none", "layer_thickness_between_outermost_nuclei_Å": 5.36, "layer_strain_when_freed_percent": {"least": -0.7, "greatest": 0.0}, "layer_spacing_in_the_crystal_Å": 7.27, "shortest_contact_between_layers_Å": 3.79}, "ground_state": {"method": "r²SCAN+rVV10", "program": "dft", "energy_above_hull_meV_per_atom": 187, "magnetic_order": "none"}, "notes_on_the_results": {"notes": ["The layer's gap comes out indirect, with its valence top at a point near k = (0.48, 0.2) and its conduction bottom at a point near X, but by under 0.1 eV, too little for the method to settle.", "In HSE06, by the DFT code, at the same positions and without spin–orbit coupling, the layer's gap is 1.67 eV, direct or nearly so. The crystal's gap in HSE06 is 1.79 eV.", "In the DFT code's r²SCAN+rVV10, the layer's gap is 1.17 eV with spin–orbit coupling and 1.17 eV without.", "The shortest contact between the crystal's layers is Sr–Sn, which may be partly a chemical bond, unlike those in the van der Waals crystals of our tests."]}, "run_times": {"this_property": ["r²SCAN+rVV10 single point, 11 runs (8 atoms): from 8 s (96 k-points) to 11 s (24 k-points, cell with vacuum) on 4 vCPUs (AMD EPYC), summing to 93 s.", "r²SCAN+rVV10 relaxation in a fixed cell, 4 runs (8 atoms, 24 k-points, cell with vacuum, 5 steps): 12 to 15 s each on 4 vCPUs (AMD EPYC), summing to 54 s.", "r²SCAN+rVV10 single point with band energies, 12 runs (8 atoms, cell with vacuum): from 5 s (20 k-points, bands at 42 k-points) to 12 s (20 k-points, bands at 99 k-points) on 16 vCPUs, summing to 89 s.", "HSE06 single point with band energies (8 atoms, 42 k-points, bands at 6 k-points): 15 s on 32 vCPUs (AMD EPYC).", "HSE06 single point with band energies (8 atoms, 108 k-points, bands at 6 k-points): 30 s on 16 vCPUs (Intel Xeon).", "r²SCAN+rVV10+SOC single point with band energies (8 atoms, 18 k-points, bands at 16 k-points, cell with vacuum): 17 s on 16 vCPUs (Intel Xeon).", "Together these used 54 vCPU-minutes."]}}